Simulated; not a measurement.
{"formula": "Tl3Mn2SnBr9", "space_group": "P-3m1", "property": "relaxed structure and formation energy", "method": {"name": "r²SCAN+U+rVV10 (U = 1.7 eV on Mn)", "program": "our DFT code", "known_error": "On oxides and halides with a U in our tests, it missed measured formation enthalpies by 0.03 eV per atom and volumes by 2% on average. Its competing phases and elements may have used any of our builds. Put on one zero, their energies agreed within 0.13 meV per atom in nine of ten, but about one magnetic run in fifty ended in another state."}, "notes": ["A learned potential took the relaxation's first steps, and DFT finished it. No distortion of lower symmetry was looked for, except any that an order of spins or orbitals brings, so the crystal may be unstable against one.", "The values with spin–orbit coupling rest on a further run, with no atom moved and the spins started along c. All the others leave it out. In our tests on six compounds, our DFT code and VASP differed by 0.01 eV per atom on average in the coupling's effect on the formation energy.", "The hull is built from a list of measured and predicted phases of these elements, in the same method. Most of those were relaxed by a learned potential and then loosely by DFT, which in a few left the potential's cell as it was.", "The energies of the metals with a U, and of O₂, F₂ and Cl₂, each have a shift that is fitted to measured formation enthalpies.", "A label such as Tl1 counts that element's sites, in the structure's order.", "Our list of phases has no other structure of this formula, so none was compared.", "In our tests on five chlorides and bromides, the gap in r²SCAN with a U was up to 1.5 eV too narrow.", "With spin–orbit coupling a gap in r²SCAN+U+rVV10 is usually too narrow, so it needn't be nearer the real one than the gap without.", "r²SCAN+U+rVV10 can choose the wrong magnetic order, or give one to a crystal that really has none."], "values": {"formation_energy_eV_per_atom": -0.991, "energy_above_hull_meV_per_atom": 81, "band_gap_eV": 2.67, "gap_is_direct": false, "least_direct_gap_eV": 2.9, "density_g_per_cm3": 5.35, "volume_Å3_per_atom": 32.28, "magnetic_order": "antiferromagnetic", "kind_of_order_is_decided_in_this_method": true, "net_moment_μB_per_formula_unit": 0.0, "formation_energy_with_spin_orbit_eV_per_atom": -0.948, "band_gap_with_spin_orbit_eV": 2.42, "dimensions_of_bonding": 3, "is_polar": false, "nearest_neighbours_Å": {"Mn–Br": 2.6, "Sn–Br": 2.88, "Tl–Br": 3.44}, "neighbours": {"Tl1": "12 Br (6 at 3.73 and 6 at 3.79 Å) [TlBr₁₂ cuboctahedron]", "Tl2": "9 Br (3 at 3.44 and 6 at 3.81 Å)", "Mn": "6 Br (3 at 2.60 and 3 at 2.70 Å) [MnBr₆ octahedron]", "Sn": "6 Br at 2.88 Å [SnBr₆ octahedron, angles 83 to 97°]", "Br1": "2 Mn at 2.70 Å (180° apart) and 4 Tl (2 at 3.44 and 2 at 3.79 Å)", "Br2": "1 Mn at 2.60 Å, 1 Sn at 2.88 Å (Mn–Br–Sn 173°) and 3 Tl (1 at 3.73 and 2 at 3.81 Å)"}, "lowest_mixture_of_other_formulas": [{"formula": "TlMnBr3", "space_group": "Pnma", "share_of_atoms": 0.667, "formation_energy_eV_per_atom": -1.159, "structure_is_by_analogy": true}, {"formula": "TlSn2Br5", "space_group": "I4/mcm", "share_of_atoms": 0.213, "formation_energy_eV_per_atom": -0.884, "structure_is_from": "the Materials Project"}, {"formula": "Tl3SnBr5", "space_group": "P2_12_12_1", "share_of_atoms": 0.12, "formation_energy_eV_per_atom": -0.927, "structure_is_by_analogy": true}], "energy_above_that_mixture_meV_per_atom": 81}, "structure": {"cell": {"a": 7.576, "c": 9.742}, "sites": [["Tl", "1a", 0, 0, 0], ["Tl", "2d", "1/3", "2/3", 0.2723], ["Mn", "2d", "1/3", "2/3", 0.8369], ["Sn", "1b", 0, 0, 0.5], ["Br", "3e", 0.5, 0, 0], ["Br", "6i", 0.168, 0.832, 0.6907]], "relaxed_in": "r²SCAN+U+rVV10 (U = 1.7 eV on Mn)", "before_relaxation": {"source": "a calculated one from the Alexandria database", "space_group": "P-3m1", "cell": {"a": 7.682, "c": 9.919}, "sites": [["Tl", "1a", 0, 0, 0], ["Tl", "2d", "1/3", "2/3", 0.2593], ["Mn", "2d", "1/3", "2/3", 0.8326], ["Sn", "1b", 0, 0, 0.5], ["Br", "3e", 0.5, 0, 0], ["Br", "6i", 0.1683, 0.8317, 0.6928]]}}, "notes_on_the_results": {"notes": ["Through its 12 Br, Tl1 shares faces with 6 Tl, 6 Mn and 2 Sn, and corners with 6 Tl. Through its 9 Br, Tl2 shares faces with 3 Tl and 4 Mn, edges with 3 Sn, and corners with 9 Tl. Through its 6 Br, Mn shares faces with 7 Tl, and corners with 3 Mn (Mn–Br–Mn 180°) and 3 Sn. Through its 6 Br, Sn shares faces with 2 Tl, edges with 6 Tl, and corners with 6 Mn.", "The formation energy is relative to hcp Tl, Mn's fitted energy, grey Sn and solid Br₂.", "Occupations of the d shells' natural orbitals, out of 1 for each spin, with U = 1.7 eV on Mn: Mn, majority 1.00 × 3, 0.99 × 2 and minority 0.11 × 2, 0.03 × 3.", "The band gap is indirect, from K to A. The least direct gap lies at L."]}, "run_times": {"relaxation_and_ground_state": ["The learned potential PET-OMat, first guess at the structure, which DFT may not use (15 atoms): 11 s on 4 vCPUs (AMD EPYC).", "Our DFT code, r²SCAN+U+rVV10 single point, 5 runs (15 atoms, spin-polarised): from 16 s (36 k-points, light settings) to 28 s (18 k-points) on 4 vCPUs (Intel Xeon), summing to 1.7 min.", "Our DFT code, r²SCAN+U+rVV10 single point, 6 runs (30 atoms, spin-polarised, light settings): from 7 s (9 k-points) to 16 s (16 k-points) on 16 vCPUs (Intel Xeon), summing to 76 s.", "Our DFT code, r²SCAN+U+rVV10 relaxation, 3 runs (15 atoms, spin-polarised): from 16 s (18 k-points, 6 steps) to 29 s (100 k-points, 3 steps) on 16 vCPUs (Intel Xeon), summing to 68 s.", "Our DFT code, r²SCAN+U+rVV10 single point with band energies, 3 runs (15 atoms, spin-polarised): from 13 s (100 k-points, bands at 12 k-points) to 27 s (100 k-points, bands at 25 k-points) on 16 vCPUs, summing to 58 s.", "Our DFT code, r²SCAN+U+rVV10+SOC single point with band energies, 2 runs (15 atoms, 18 k-points): 22 s (bands at 9 k-points) and 31 s (with a search for the band edges over many further k-points) on 16 vCPUs (Intel Xeon).", "Together these used 75 vCPU-minutes."]}}